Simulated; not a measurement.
{"formula": "Co2HfGa", "space_group": "Fm-3m", "property": "magnetocrystalline anisotropy and orbital moments", "method": {"name": "r²SCAN with spin–orbit coupling, in the projected form, by second variation, summed by tetrahedra", "program": "dft", "known_error": "On 20 ferromagnetic metals in our tests, given their measured structures and orders, it had the measured easy direction for 16 and the anisotropy constant within a factor of two for 10, but another order can reverse its sign. r²SCAN has no unique form for spins that can tilt. On 60 random magnets with small cells, in the DFT code but with smearing, older PAW data and coarser k-meshes, the spin–orbit part in its multicollinear form, which we trust less, differed from the projected form's by a median of 21%, and had the other sign for 6. In the projected form, second variation came within 10% of self-consistent runs for 56 of the 58 of those that had both."}, "notes": ["With so heavy an element, second variation can be a third off a self-consistent result.", "The anisotropy is for 0 K, and includes the dipolar energy. We haven't tested the orbital moments against measurements.", "The remaining notes are on the crystal's structure and ground state.", "r²SCAN can give a metal moments that are too large, or that the real one lacks, and can choose the wrong order."], "caution": "The crystal's structure or ground state is in some doubt; see the notes after the results.", "structure": {"cell": {"a": 6.02}, "sites": [["Co", "8c", 0.25, 0.25, 0.25], ["Hf", "4a", 0, 0, 0], ["Ga", "4b", 0.5, 0.5, 0.5]], "relaxed_in": "r²SCAN", "starting_structure": "a calculated one from the Materials Project"}, "values": {"anisotropy_constant_MJ_per_m3": -1.09, "anisotropy_energy_meV_per_magnetic_atom": -0.19, "easy_plane_at_right_angles_to": "c", "direction_is_clear_of_the_k_point_error": true, "orbital_moments_μB": {"spins along c": {"Co": 0.056}, "spins along a": {"Co": 0.054}}}, "ground_state": {"method": "r²SCAN", "program": "dft", "energy_above_hull_meV_per_atom": 0, "magnetic_order": "antiferromagnetic"}, "notes_on_the_results": {"notes": ["In the calculated order, spins are opposed in 1/3 of the Co–Co pairs at 3.01 Å and in 2/3 at 4.26 Å. The real crystal's pattern can be another.", "Spin–orbit coupling is added to the collinear state by second variation. In r²SCAN the spin moments within atomic spheres are Co ±1.24 μB.", "The spins lie in the plane at right angles to c. Along c they cost 0.185 meV per magnetic atom more, so K = −1.09 MJ/m³, to within about 0.03 from the k-points and how they are summed. The order has less symmetry than the crystal, and this is for the domain whose spins are reversed by the shortest step along [011] and kept by that along [110].", "In meV per magnetic atom, the energy along a less that along c is made of −0.166 from spin–orbit coupling in second variation with smearing, −0.003 from removing the smearing and −0.016 from the dipolar fields between the atoms (without a sample's shape). Half the change in each element's spin–orbit energy is Co −0.135, Hf −0.039, Ga +0.026. That splits what two elements cause together equally between them, and would add up to the first part if second order were exact.", "Orbital moments are means over a site's atoms, projected on orthogonalised (Löwdin) atomic orbitals, in second variation, and positive where parallel to the atom's spin.", "The dipolar part is summed over the spin density of the run without spin–orbit coupling. It leaves out each atom's field on itself, taking an atom to be all the points that lie nearest to it. With touching spheres as the atoms, it would be −0.015 meV per magnetic atom, in place of −0.016.", "In its projected form, r²SCAN sees the spin density only along the direction that is being tested, so a tilt of the spins away from that direction has no exchange field.", "The finest k-mesh has 11,664 points. The directions' energies are summed on it by tetrahedra, which have no smearing but converge more slowly with the k-mesh. The density, the spin and orbital moments and the elements' shares have a Gaussian smearing of 0.1 eV. The PAW data and the cutoff, of 561 eV, are the defaults of the DFT code.", "The remaining notes are on the crystal's structure and ground state.", "In its magnetic order, a distortion strains the crystal by up to 2.4%, which is averaged out in the structure that is given."]}, "run_times": {"this_property": ["r²SCAN single point (8 atoms, 432 k-points, spin-polarised): 51 s on 4 vCPUs (Intel Xeon).", "NumPy and SciPy, dipolar sum over the spin density: 7 s on 4 vCPUs (Intel Xeon).", "r²SCAN single point with force-theorem magnetic anisotropy, continued from the converged state, 2 runs (8 atoms, 432 k-points, spin-polarised): 8.6 min (3,456-point k-mesh for the non-self-consistent bands) and 20 min (11,664-point k-mesh for the non-self-consistent bands) on 4 vCPUs (Intel Xeon).", "Together these used 1.9 vCPU-hours."]}}